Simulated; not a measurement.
{"compound": "Mn(C8H7)(CO)3", "formula": "C11H7MnO3", "g_per_mol": 242.1, "ligands_with_charges_guessed_from_their_bond_lengths": {"C8H7": "C1=Cc2ccc[c-]2C1, bound by 5 C in the start", "CO": "[C-]#[O+], bound by 1 C in the start"}, "crystal": "This packing is hypothetical. The start is the measured structure of Re(C8H7)(CO)3 (at 150 K, O'Hare et al., 2006, doi:10.1021/om0507326; COD 4060607), with its Re replaced by Mn. A real crystal of the compound, if there is one, may pack or join in another way, which would probably make it less volatile. As it's used here, it's in P-1 and is made of molecules, with 2 C11H7MnO3 in a primitive cell.", "method": "Plane-wave PAW DFT in VASP 6.6.1, at 520 eV, without spin–orbit coupling. rev-vdW-DF2 relaxed the crystal, with its cell and in its starting symmetry unless a mode at Γ proved clearly unstable, and the free molecule. r²SCAN-D4, r²SCAN+rVV10 and, in all but the dearest crystals, PBE0-D4 are single points on those structures. The compound is taken to stay this crystal and to evaporate whole: melting, other crystal forms, the loss of a ligand and decomposition weren't calculated, so a value doesn't show that it can be sublimed. Each molecule is in a cube that keeps it over 9 Å from its images, with a dipole correction. The crystal's k-mesh is 3×3×2 for its energies, in a primitive cell of 6.0×6.5×12.3 Å. PBE0's exact exchange is cut off at 7 Å in both phases. No larger or smaller molecule was tried in the vapour. Every method shares rev-vdW-DF2's harmonic vibrations. The crystal has no thermal expansion or disorder, which overstates the entropy of sublimation and the pressure. The gas is ideal, with one conformer and any mirror image. Above its melting point the real pressure is the liquid's, which is lower. The vibrations come from finite differences, of 0.007 Å in the gas and 0.007 Å in the crystal, in a cell of 176 atoms at one k-point, with Phonopy and no dipole–dipole correction. Imaginary modes count as real, and none as under 8 cm⁻¹. By our own approximation, each group that can turn has a weak further spring, so that its entropy tends to a free rotor's and doesn't grow without limit.", "known_errors": ["In a check against measurements, rev-vdW-DF2 met our marks for enthalpies and temperatures, but missed our mark for changes between like compounds. They're mostly halides, carbonyls, cyclopentadienyls and β-diketonates, with no amide or alkoxide. Some vibrations, single points and gases' shapes were redone after its first scores.", "On 69 measured crystals the enthalpy's mean error was 13% in rev-vdW-DF2, 13% in r²SCAN-D4, 19% in r²SCAN+rVV10 and 11% in PBE0-D4, with biases of +8%, +3%, +17% and +3%. Part of that is the measurements', as two of one compound differ by 13% on average, in the 39 that have several. In rev-vdW-DF2 the change between 92 like pairs was off by 14 kJ/mol (81% of its mean size), with the right sign in 40 of the 53 changes of 10 kJ/mol or more.", "On 29, the kelvins at which a measured pressure is reached were off by 8%, 12%, 8% and 12%, in that order of methods, and the pressures by a mean 1.0, 1.6, 1.0 and 1.7 powers of ten. For the 16 metal-organics, hypothetical packings included, log10 of the calculated pressure over the measured one averaged +1.2, +1.9, +0.1 and +2.4, and 9 M(acac)3's entropies of sublimation were 12 to 20% too high, which r²SCAN+rVV10's high enthalpies offset.", "Hypothetical packings were off by 24% in 25 enthalpies and 15% in 6 temperatures, in rev-vdW-DF2. The worst temperature, ZrBr4's, was off by -44%.", "A second DFT program, our DFT code, repeated 44 early crystals' static energies on the same structures. It differed by a mean 1.5% in r²SCAN+rVV10, but was always lower in rev-vdW-DF2: by 4 to 7% for compounds with carbon, and by up to 18% for halides.", "In small crystals, 680 eV (six tested) or finer grids (five) moved the static energies by 0.6% at most. Another 3 Å on the least vacuum and the mesh's least repeat (eleven) moved them by up to 0.3%, or 2% in SbI3. A larger cell for the vibrations moved six crystals' entropies by up to 1.6%, and their lowest optical modes by up to 7%, but in 39 whose first cell had forces of over 0.04 eV/Å it moved the entropy by up to 6%, and in 17 of those a low mode by 10 to 58%. ", "For a random 30 early molecules of over 35 atoms, a longer search of the gas's shapes, from another seed, gained at most 0.6 kJ/mol (0.3% of the static energy). "], "spin": {"net_unpaired_electrons": "0", "about": "No other spin of the crystal's own molecule was calculated."}, "sublimation": [{"change": "Mn(C8H7)(CO)3, crystal → Mn(C8H7)(CO)3, gas", "static_energy_kJ_per_mol": {"rev-vdW-DF2": 94.9, "r²SCAN-D4": 89.2, "r²SCAN+rVV10": 101.6, "PBE0-D4": 84.2, "range": "17.4 kJ/mol, 19% of their mean size"}, "enthalpy_at_298_K_kJ_per_mol": {"rev-vdW-DF2": 89.4, "r²SCAN-D4": 83.7, "r²SCAN+rVV10": 96.0, "PBE0-D4": 78.7, "range": "17.3 kJ/mol, 20% of their mean size"}, "entropy_at_298_K_and_1_bar_J_per_mol_K": 219, "zero_point_change_kJ_per_mol": -3.3}], "vapour_pressure_over_the_crystal": {"°C": [0, 25, 50, 100], "log10_Pa": {"r²SCAN-D4": [0.4, 1.8, 2.9, 4.7], "r²SCAN+rVV10": [-1.9, -0.4, 0.9, 3.0], "PBE0-D4": [1.4, 2.7, 3.7, 5.4]}, "K_at_which_it_is_133_Pa_(1_Torr)": {"rev-vdW-DF2": 326, "r²SCAN-D4": 305, "r²SCAN+rVV10": 351, "PBE0-D4": 287, "range": "64 K, 20% of their mean size"}}, "parts_of_the_first_static_energy_kJ_per_mol": {"parting_the_rigid_molecules_in_rev-vdW-DF2": 97.9, "their_relaxing_in_the_gas_in_rev-vdW-DF2": -3.0, "the_D4_term_of_r²SCAN-D4": 52.0, "the_D4_term_of_PBE0-D4": 89.3}, "in_rev-vdW-DF2": {"mean_bonds_Å": {"relaxed_crystal": {"Mn–C": 2.016}, "gas": {"Mn–C": 2.011}}, "crystal": {"density_g_per_cm3": 1.696, "short_contacts_between_molecules_Å": {"C···H": 2.7, "H···H": 2.15, "O···H": 2.47, "Mn···C": 4.34}, "lowest_optical_modes_at_Γ_cm-1": "34 37 42 43 56 60 64 65 72 77 79 93", "space_group": "P-1", "hall_symbol": "-P 1", "cell_Å_and_degrees": [6.034, 6.539, 12.266, 93.382, 90.568, 101.087], "fractional_sites": "Mn 0.6641 0.9689 0.7889; O 0.2892 0.6076 0.7561; O 0.9048 0.7682 0.9494; O 0.9325 0.8311 0.6092; C 0.4420 0.7484 0.7693; C 0.8081 0.8484 0.8861; C 0.8256 0.8834 0.6810; C 0.5961 0.2898 0.5478; C 0.7838 0.3369 0.6127; C 0.3892 0.1940 0.6091; C 0.6189 0.2190 0.9001; C 0.8078 0.2935 0.8326; C 0.4198 0.1558 0.8324; C 0.7211 0.2809 0.7235; C 0.4847 0.1914 0.7224; H 0.5900 0.3140 0.4606; H 0.9525 0.4077 0.5880; H 0.3075 0.0397 0.5723; H 0.2588 0.2914 0.6077; H 0.6272 0.2113 0.9885; H 0.9798 0.3551 0.8614; H 0.2513 0.0939 0.8608"}, "gas": {"Mn(C8H7)(CO)3": {"search": "The learned potential OrbMol-v2 relaxed 24 shaken starts, with any groups turned, and no other isomer tried. DFT relaxed the shape that it has in the crystal's start, and the potential's lowest. They ended within 0.3 kJ/mol. One ring was then turned halfway to its next atom and it was relaxed again, which gained under 0.3 kJ/mol, if anything.", "ligand_atoms_at_bonding_distance": "Mn has 8 C", "dipole_D": 4.85, "symmetry_within_0.3_Å": {"symmetry_number": 1, "is_chiral": true}, "lowest_modes_cm-1": "11 80 84 86 99 110 176 222 339 357 375 410", "structure_Å": "Mn -0.344 -0.002 -0.427; O 1.995 1.076 -1.855; O -2.159 0.389 -2.715; O 0.250 -2.799 -1.145; C 1.055 0.633 -1.319; C -1.429 0.224 -1.819; C 0.018 -1.684 -0.884; C 2.181 -0.187 2.358; C 1.154 -1.063 2.278; C 1.810 1.177 1.807; C -1.843 0.724 0.882; C -1.383 -0.541 1.369; C -0.752 1.659 0.873; C 0.005 -0.379 1.686; C 0.387 0.960 1.370; H 3.176 -0.413 2.739; H 1.172 -2.105 2.594; H 2.488 1.498 0.998; H 1.869 1.955 2.589; H -2.857 0.940 0.553; H -1.987 -1.437 1.485; H -0.806 2.697 0.553"}}}, "doubts": ["Some of these results are doubtful; see the notes after them."], "notes_on_the_results": {"doubts": ["Free Mn(C8H7)(CO)3 has 1 mode under 15 cm⁻¹ in size. Unless it's only a group's turning, such a mode swings too far in the harmonic model, and each may overstate the pressure two to four times."]}, "run_times": ["r²SCAN single point on a molecule, to choose its spin, in VASP (22 atoms): 54 s on 16 vCPUs (AMD EPYC).", "rev-vdW-DF2 relaxation of a crystal and its cell in VASP (44 atoms): 1,947 s on 16 vCPUs (AMD EPYC).", "rev-vdW-DF2 force constants of a crystal by finite differences in VASP, 3 runs (176 atoms): 10,688 to 12,006 s each on 16 vCPUs (AMD EPYC, Intel Xeon).", "phonons and free energies from the force constants, in Phonopy (44 atoms): 2 s on 4 vCPUs (Intel Xeon).", "single points on a crystal, up to r²SCAN+rVV10, in VASP (44 atoms): 376 s on 16 vCPUs (Intel Xeon).", "single points on a crystal, up to PBE0, in VASP (44 atoms): 2,678 s on 32 vCPUs (Intel Xeon).", "rev-vdW-DF2 single point on a molecule in its crystal's shape, in VASP (22 atoms): 99 s on 16 vCPUs (Intel Xeon).", "a search of a molecule's shapes, with the learned potential OrbMol-v2 (22 atoms): 41 s on 8 vCPUs (Intel Xeon).", "rev-vdW-DF2 relaxation of a molecule in VASP, 3 runs (22 atoms): 963 to 1,712 s each on 16 vCPUs (AMD EPYC).", "rev-vdW-DF2 force constants of a molecule by finite differences in VASP, 2 runs (22 atoms): 2,008 to 2,483 s each on 16 vCPUs (AMD EPYC).", "single points on a molecule, up to r²SCAN+rVV10, in VASP (22 atoms): 303 s on 16 vCPUs (AMD EPYC).", "single points on a molecule, up to PBE0, in VASP (22 atoms): 204 s on 16 vCPUs (Intel Xeon)."]}